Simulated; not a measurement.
{"formula": "Sr4Al6O12(SO4)", "space_group": "I-43m", "property": "Pockels effect", "method": {"name": "r²SCAN perturbation theory for χ⁽²⁾, the Raman tensors, the Born charges and the vibrations at Γ, in a clamped cell at 0 K and at low optical frequency", "program": "The DFT code, with our own scripts for combining those by Veithen, Gonze and Ghosez's formula", "known_error": "In our tests of χ⁽²⁾, from which the electrons' part follows, on 17 crystals with gaps over 1.5 eV in r²SCAN, a main entry was typically 15% from the one measured with infrared light and at worst 3 times it, in NaNO₂, and small entries were far rougher."}, "notes": ["The electrons' response keeps r²SCAN's own gap, which is about 4.6 eV on its k-mesh, though a mesh can miss the band edges. The electrons' part of r doesn't rest on the vibrations, and is given for its own best directions.", "The remaining notes are on the crystal's structure and ground state.", "The gap in r²SCAN is typically 20 to 30% too narrow, by our tests."], "caution": "Some of these results are doubtful; see the notes after them.", "values": {"largest_r_pm_per_V": null, "largest_n3r_pm_per_V": null, "largest_n3r_over_the_permittivity_along_the_field_pm_per_V": null, "largest_electrons_part_pm_per_V": 0.17, "refractive_index": 1.565}, "structure": {"cell": {"a": 9.494}, "sites": [["Sr", "8c", 0.2374, 0.2374, 0.2374], ["Al", "12d", 0.25, 0.5, 0], ["S", "2a", 0, 0, 0], ["O", "8c", 0.0899, 0.0899, 0.0899], ["O", "24g", 0.1588, 0.1588, 0.4902]], "relaxed_in": "r²SCAN", "starting_structure": "a calculated one from the Open Quantum Materials Database"}, "ground_state": {"method": "r²SCAN", "program": "dft", "energy_above_hull_meV_per_atom": 9, "magnetic_order": "none"}, "notes_on_the_results": {"notes": ["No r is given. A vibration at Γ is imaginary, at 53i cm⁻¹, so in r²SCAN the crystal would distort, unless zero-point motion or heat holds it. The ions' response is given only at a minimum. That vibration's kinetic energy is 97% O. Moving the atoms along the vibration at 53i cm⁻¹ would lower the space group to I-4, R3 or Cm, or further, depending on how its components are combined.", "The remaining notes are on the crystal's structure and ground state.", "The crystal lies 9 meV per atom above another structure of this formula, in space group Aem2."]}, "run_times": {"this_property": ["r²SCAN DFPT Raman tensors and χ⁽²⁾ with their ground state (27 atoms, 2×2×2 k-mesh, 3×3×3 k-mesh for the density and further k-points of its own for the field's response): 41 s on 16 vCPUs (AMD EPYC).", "r²SCAN DFPT Γ-point phonons, permittivity and Born charges with their ground state (27 atoms, 3×3×3 k-mesh, further k-points of its own for the field's response): 63 s on 16 vCPUs (AMD EPYC).", "Together these used 28 vCPU-minutes."]}}